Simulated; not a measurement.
{"formula": "NbRh8", "space_group": "I4/mmm", "property": "relaxed structure and formation energy", "method": {"name": "r²SCAN", "program": "dft", "known_error": "On alloys and other crystals with few anions or none in our tests, it missed measured formation enthalpies by 0.05 eV per atom and volumes by 1.5% on average. Its competing phases and elements may have used any of our builds. Put on one zero, their energies agreed within 0.13 meV per atom in nine of ten, but about one magnetic run in fifty ended in another state."}, "notes": ["A learned potential took the relaxation's first steps, and DFT finished it. No distortion of lower symmetry was looked for, except any that an order of spins or orbitals brings, so the crystal may be unstable against one.", "The hull is built from a list of measured and predicted phases of these elements, in the same method. Most of those were relaxed by a learned potential and then loosely by DFT, which in a few left the potential's cell as it was.", "In our tests the cohesive energies of 22 transition metals missed by 0.4 eV per atom on average, and a compound carries its elements' errors in proportion.", "The states at the Fermi level are averaged over about 0.1 eV.", "A label such as Rh1 counts that element's sites, in the structure's order.", "The formation energy is relative to bcc Nb and fcc Rh.", "Our list of phases has no other structure of this formula, so none was compared."], "structure": {"cell": {"a": 8.141, "c": 3.828}, "sites": [["Nb", "2a", 0, 0, 0], ["Rh", "8h", 0.3354, 0.3354, 0], ["Rh", "8i", 0.3333, 0, 0]], "relaxed_in": "r²SCAN", "before_relaxation": {"source": "a calculated one from the Open Quantum Materials Database", "space_group": "I4/mmm", "cell": {"a": 8.193, "c": 3.859}, "sites": [["Nb", "2a", 0, 0, 0], ["Rh", "8h", 0.3348, 0.3348, 0], ["Rh", "8i", 0.333, 0, 0]]}}, "values": {"formation_energy_eV_per_atom": -0.239, "energy_above_hull_meV_per_atom": 20, "cohesive_energy_eV_per_atom": 5.79, "band_gap_eV": 0.0, "states_at_fermi_level_per_eV_per_atom": 0.96, "unenhanced_sommerfeld_coefficient_mJ_per_K2_per_mol_of_atoms": 2.25, "density_g_per_cm3": 11.99, "volume_Å3_per_atom": 14.1, "magnetic_order": "none", "dimensions_of_bonding": 3, "is_polar": false, "nearest_neighbours_Å": {"Rh–Rh": 2.68, "Nb–Rh": 2.69}, "neighbours": {"Nb": "12 Rh (8 at 2.69 and 4 at 2.71 Å) [cuboctahedron]", "Rh1": "10 Rh at 2.68 to 2.74 Å and 2 Nb at 2.69 Å [cuboctahedron]", "Rh2": "11 Rh (9 at 2.71 and 2 at 2.73 Å) and 1 Nb at 2.71 Å [cuboctahedron]"}, "shortest_distances_of_other_pairs_Å": {"Nb–Nb": 3.83}, "lowest_mixture_of_other_formulas": [{"formula": "Rh", "share_of_atoms": 0.556}, {"formula": "NbRh3", "space_group": "P6_3/mmc", "share_of_atoms": 0.444, "formation_energy_eV_per_atom": -0.582, "structure_is_from": "the Materials Project"}], "energy_above_that_mixture_meV_per_atom": 20}, "notes_on_the_results": {"notes": ["The relaxed crystal is itself among the listed phases, one from OQMD.", "No lower state came from starting with parallel or opposed spins."]}, "run_times": {"relaxation_and_ground_state": ["The learned potential PET-MAD, first guess at the structure, which DFT may not use (9 atoms): 10 s on 4 vCPUs (AMD EPYC).", "r²SCAN single point, 14 runs: from 11 s (9 atoms, 81 k-points, spin-polarised) to 36 s (18 atoms, 160 k-points, spin-polarised, light settings) on 4 vCPUs (Intel Xeon), summing to 5.2 min.", "r²SCAN single point, 4 runs (spin-polarised, light settings): from 5 s to 28 s (both of those: 9 atoms, 320 k-points) on 16 vCPUs, summing to 47 s.", "r²SCAN relaxation (9 atoms, 320 k-points, 5 steps): 18 s on 4 vCPUs (Intel Xeon).", "r²SCAN single point with band energies (9 atoms, 360 k-points, bands at 159 k-points): 28 s on 4 vCPUs (Intel Xeon).", "Together these used 37 vCPU-minutes."]}}